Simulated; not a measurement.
{"conductor": "Cu (fcc)", "boundary": "Σ11 (113)[1-10] symmetric tilt boundary", "disorientation_deg": 50.5, "guest": "H", "series": ["The resistance that guests add to the Σ11 (113)[1-10] symmetric tilt boundary of Cu (fcc)", "The resistance that H adds to conductors' grain boundaries"], "method": "Landauer transmission at zero bias between two semi-infinite perfect crystals, from plane-wave PAW DFT in our DFT code, in r²SCAN, PBEsol and LAK (the meta-GGA of Lebeda, Aschebrock and Kümmel), all on one structure. The junction's potential comes from a slab of 91 atoms, with about 15 Å or more of each crystal, k-points that span 38 Å or more, a Gaussian smearing of 0.1 eV and no search for lower electronic states. The program then solved that slab again with Fermi–Dirac occupations at 300 K, on k-points that it chose for an error of 1% in the resistance (528 inequivalent ones in r²SCAN, where the table of runs counts the first run's). Each crystal's potential comes from a bulk run of its own. The plane waves fade out smoothly around 510 eV in r²SCAN, 480 eV in PBEsol and 570 eV in LAK. The conductance per area, G, is averaged over the electrons' energies at 300 K, with the atoms at rest, and is summed over 1,694 inequivalent k-points in r²SCAN, which the program refined. With G₁ and G₂ the perfect crystals' ballistic conductances, the specific resistance is 1/G − (1/G₁ + 1/G₂)/2, a formula that takes the arriving electrons' directions to be randomised. 1 fΩ m² is 10⁻¹⁵ Ω m². Those sizes and methods are of the cell with 4.72 guests per nm². The clean boundary has the same cutoffs, in its own repeat.", "structure_found_by": "The clean boundary is flat, ordered and at 0 K. 2,376 trials on interatomic potentials, ranked by the learned potential PET-MAD, proposed its forms. r²SCAN relaxed the best in a periodic bicrystal, whose boundaries are about 12 Å apart, and this is the lowest that ended soundly, or the simplest that ties with it. It was then set between two perfect crystals at r²SCAN's lattice, which were held at the offset of that bicrystal's grains, and r²SCAN relaxed the 18 Å between them again, in a slab with about 7 Å or more of each. At 1.18 guests per nm², a learned potential proposed the guest's sites, r²SCAN relaxed 7 of them, and the lowest sound one was taken. Each denser cell starts from that site in a smaller repeat, with no new search, so it needn't be the lowest form at its coverage, and whether it would form wasn't calculated. Every cell was relaxed as a bicrystal with guests at one of its two boundaries, whose grains could part and slide, and then between perfect crystals as the clean one was. The guests are an ordered array, and not a random one. The dilute guest had no moment over 0.1 μB, so no cell has spin.", "tests": "On 15 ordered grain boundaries in 11 conductors, 25 Å of each crystal in the slab changed the resistance by at most 0.5%. Relaxing a region about 10 Å thicker around each of those boundaries changed its resistance by at most 2%. As a second code, SIESTA with TBtrans repeated 200 of our smaller ordered boundaries in PBEsol, on the same structures and by the same formula. Of those, 95 had a guest, and 183 were drawn at random. It gave no result on 2 more. Our DFT code's whole resistance differed from SIESTA's by a median 1.3%, and by at most 20%. In seven null tests, in which the guest was the host's own atom in a shaken supercell, the resistance came within 1.5% of the clean boundary's, and our margin for a real change is twice that. Without the refined run, what the guests add in the main method moved by a median 0.2% of the clean boundary's resistance, and by at most 3%, in 51 cells of 19 cases. A null test at copper's coherent twin was then 3.6% off, so without that run the margin is 7% at a boundary that reflects under a tenth.", "lab_check": "We found no usable measurement of what a known amount of an impurity adds to a boundary's resistance. On elemental metals' clean boundaries this method missed its lab check, as in earlier studies, since real polycrystals resisted up to several times as much.", "the_dilute_site": {"about": "In r²SCAN, PBEsol and RPBE, on r²SCAN's structures, scaled to each method's lattice, at a fixed length and at 0 K. A negative energy favours the boundary over the guest's lowest site in the bulk. In 20 tests, twice the area moved such an energy by about 0.04 eV on average (3 to 6% of the mean size), and by 0.2 eV at most. The lab check above isn't of these energies.", "sort": "an added atom", "distance_from_the_boundary's_plane_A": 0.0, "segregation_energy_eV": {"r²SCAN": -0.11, "PBEsol": -0.1, "RPBE": -0.08}}, "by_coverage": [{"guests_per_nm2": 1.18, "guests'_spacing_along_their_rows_and_between_those_A": [9.8, 8.7], "doubts": ["Some of these results are doubtful; see the notes after them."], "results": {"r²SCAN": {"specific_resistance_fOhm_m2": 0.0857, "conductance_per_fOhm_m2": 1.034, "perfect_crystal's_ballistic_conductance_per_fOhm_m2": 1.13, "percent_of_channels_reflected": 8.86, "program's_estimate_of_the_k_sum's_error_in_the_conductance_percent": 0.5}, "PBEsol": {"specific_resistance_fOhm_m2": 0.0829, "conductance_per_fOhm_m2": 1.038, "perfect_crystal's_ballistic_conductance_per_fOhm_m2": 1.14, "percent_of_channels_reflected": 8.61, "program's_estimate_of_the_k_sum's_error_in_the_conductance_percent": 0.4}, "LAK": {"specific_resistance_fOhm_m2": 0.0893, "conductance_per_fOhm_m2": 1.028, "perfect_crystal's_ballistic_conductance_per_fOhm_m2": 1.13, "percent_of_channels_reflected": 9.17, "program's_estimate_of_the_k_sum's_error_in_the_conductance_percent": 0.5}}, "clean_boundary's_specific_resistance_fOhm_m2": {"r²SCAN": 0.065, "PBEsol": 0.065, "LAK": 0.067}, "added_resistance_fOhm_m2": {"r²SCAN": 0.0207, "PBEsol": 0.0179, "LAK": 0.0223}, "added_as_percent_of_the_clean": {"r²SCAN": 32, "PBEsol": 28, "LAK": 33}, "agreement": "All 3 methods with a value have it raise the resistance, by 28% to 33%.", "in_r²SCAN": {"guest's_neighbours_within_1.25_times_its_shortest_bonds_A": {"Cu": [1.77, 1.79, 1.79, 1.79, 1.79]}, "widening_over_the_clean_boundary_A": 0.03, "grains'_slide_from_the_start_A": 0.0, "largest_change_in_a_distance_under_3.5_A_from_the_start_A": 0.01, "guest's_Bader_charge_e": -0.28}, "notes_on_the_results": {"doubts": ["In r²SCAN and PBEsol and LAK this cell or the clean one lacks the second, refined self-consistent run, so their difference is less sure."]}}, {"guests_per_nm2": 3.14, "guests'_spacing_along_their_rows_and_between_those_A": [5.7, 5.6], "results": {"r²SCAN": {"specific_resistance_fOhm_m2": 0.128, "conductance_per_fOhm_m2": 0.9906, "perfect_crystal's_ballistic_conductance_per_fOhm_m2": 1.13, "percent_of_channels_reflected": 12.7, "program's_estimate_of_the_k_sum's_error_in_the_conductance_percent": 0.4}, "PBEsol": {"specific_resistance_fOhm_m2": 0.12, "conductance_per_fOhm_m2": 1.0, "perfect_crystal's_ballistic_conductance_per_fOhm_m2": 1.14, "percent_of_channels_reflected": 12.0, "program's_estimate_of_the_k_sum's_error_in_the_conductance_percent": 0.4}, "LAK": {"specific_resistance_fOhm_m2": 0.135, "conductance_per_fOhm_m2": 0.9824, "perfect_crystal's_ballistic_conductance_per_fOhm_m2": 1.13, "percent_of_channels_reflected": 13.2, "program's_estimate_of_the_k_sum's_error_in_the_conductance_percent": 0.4}}, "clean_boundary's_specific_resistance_fOhm_m2": {"r²SCAN": 0.065, "PBEsol": 0.065, "LAK": 0.067}, "added_resistance_fOhm_m2": {"r²SCAN": 0.0629, "PBEsol": 0.0549, "LAK": 0.0679}, "added_as_percent_of_the_clean": {"r²SCAN": 97, "PBEsol": 84, "LAK": 101}, "agreement": "All 3 methods with a value have it raise the resistance, by 84% to 101%.", "in_r²SCAN": {"guest's_neighbours_within_1.25_times_its_shortest_bonds_A": {"Cu": [1.78, 1.79, 1.79, 1.79, 1.79]}, "widening_over_the_clean_boundary_A": 0.05, "grains'_slide_from_the_start_A": 0.0, "largest_change_in_a_distance_under_3.5_A_from_the_start_A": 0.1, "guest's_Bader_charge_e": -0.28}}, {"guests_per_nm2": 4.72, "guests'_spacing_along_their_rows_and_between_those_A": [4.4, 4.8], "results": {"r²SCAN": {"specific_resistance_fOhm_m2": 0.165, "conductance_per_fOhm_m2": 0.9558, "perfect_crystal's_ballistic_conductance_per_fOhm_m2": 1.13, "percent_of_channels_reflected": 15.7, "program's_estimate_of_the_k_sum's_error_in_the_conductance_percent": 0.3}, "PBEsol": {"specific_resistance_fOhm_m2": 0.153, "conductance_per_fOhm_m2": 0.968, "perfect_crystal's_ballistic_conductance_per_fOhm_m2": 1.14, "percent_of_channels_reflected": 14.9, "program's_estimate_of_the_k_sum's_error_in_the_conductance_percent": 0.3}, "LAK": {"specific_resistance_fOhm_m2": 0.174, "conductance_per_fOhm_m2": 0.9455, "perfect_crystal's_ballistic_conductance_per_fOhm_m2": 1.13, "percent_of_channels_reflected": 16.5, "program's_estimate_of_the_k_sum's_error_in_the_conductance_percent": 0.3}}, "clean_boundary's_specific_resistance_fOhm_m2": {"r²SCAN": 0.065, "PBEsol": 0.065, "LAK": 0.067}, "added_resistance_fOhm_m2": {"r²SCAN": 0.0998, "PBEsol": 0.0884, "LAK": 0.107}, "added_as_percent_of_the_clean": {"r²SCAN": 154, "PBEsol": 136, "LAK": 160}, "agreement": "All 3 methods with a value have it raise the resistance, by 136% to 160%.", "in_r²SCAN": {"guest's_neighbours_within_1.25_times_its_shortest_bonds_A": {"Cu": [1.76, 1.79, 1.79, 1.8, 1.8]}, "widening_over_the_clean_boundary_A": 0.08, "grains'_slide_from_the_start_A": 0.01, "largest_change_in_a_distance_under_3.5_A_from_the_start_A": 0.07, "guest's_Bader_charge_e": -0.27}}], "the_boundary": {"about": "In r²SCAN, for the clean boundary in the periodic bicrystal. A bond joins atoms within 3.05 Å. An atom is disturbed if its neighbours lie, as a root mean square, over a tenth of the shortest bond from their places in either grain.", "lattice_constants_A": [3.576, 3.576, 3.576], "energy_J_m2": 0.348, "excess_volume_A3_per_A2": 0.14, "repeat's_area_A2": 10.6, "the_boundary's_plane_is": "a mirror", "disturbed_atoms_per_nm2": 28.3, "net_bonds_missing_per_nm2": 9.4, "shortest_distances_A": {"bicrystal": {"Cu–Cu": 2.39}, "bulk": {"Cu–Cu": 2.53}}}, "structure_at_4.72_guests_per_nm2": {"guest's_place_among_the_atoms_between_counted_from_0": 18, "repeat_in_the_plane_A": [[5.0567, 0.0, 0.0], [-1.2642, 4.1928, 0.0]], "lower_crystal": {"fills_the_heights_below_A": 2.775, "vectors_A": [[-2.5284, 0.0, 0.0], [1.2642, -4.1928, 0.0], [1.2642, -1.9058, 1.0781]], "atoms_A": [["Cu", 1.902, 3.24, 6.549]]}, "atoms_between_A": [["Cu", 0.638, 0.57, 3.31], ["Cu", 3.166, 0.57, 3.31], ["Cu", 0.638, 2.857, 4.392], ["Cu", 3.167, 2.857, 4.391], ["Cu", 1.902, 0.95, 5.469], ["Cu", 4.431, 0.951, 5.468], ["Cu", 1.904, 3.237, 6.543], ["Cu", -0.627, 3.238, 6.545], ["Cu", 3.167, 1.335, 7.631], ["Cu", 0.639, 1.338, 7.633], ["Cu", 0.638, 3.618, 8.69], ["Cu", 3.167, 3.62, 8.692], ["Cu", 1.907, 1.713, 9.803], ["Cu", 4.426, 1.714, 9.812], ["Cu", 1.93, 3.981, 10.835], ["Cu", -0.65, 3.996, 10.834], ["Cu", 0.63, 2.028, 12.063], ["Cu", 3.178, 2.056, 12.063], ["H", 0.647, 3.787, 12.063], ["Cu", 1.932, 3.981, 13.29], ["Cu", -0.648, 3.997, 13.291], ["Cu", 4.428, 1.714, 14.313], ["Cu", 1.908, 1.713, 14.322], ["Cu", 3.169, 3.62, 15.433], ["Cu", 0.64, 3.618, 15.435], ["Cu", 0.64, 1.339, 16.493], ["Cu", 3.169, 1.335, 16.495], ["Cu", -0.625, 3.238, 17.581], ["Cu", 1.906, 3.237, 17.582], ["Cu", 1.904, 0.95, 18.657], ["Cu", 4.434, 0.952, 18.658], ["Cu", 0.641, 2.857, 19.733], ["Cu", 3.169, 2.857, 19.735], ["Cu", 0.641, 0.571, 20.816], ["Cu", 3.169, 0.571, 20.815]], "upper_crystal": {"fills_the_heights_above_A": 21.35, "vectors_A": [[2.5284, 0.0, 0.0], [-1.2642, 4.1928, 0.0], [-1.2642, 1.9058, 1.0781]], "atoms_A": [["Cu", 1.905, 3.24, 17.577]]}}, "run_times": ["r²SCAN relaxation between two leads, in our DFT code (29 atoms): 22 s on 16 vCPUs (AMD EPYC).", "r²SCAN relaxation of a bicrystal and its third vector, in our DFT code, 2 runs (176 to 177 atoms): 9 to 15 s each on one H200.", "r²SCAN relaxation between two leads, in our DFT code, 3 runs (59 to 233 atoms): 11 to 20 s each on one H200.", "transmission in our DFT code, with no result as it passed its time limit, 3 runs: 7,204 s each on one H200.", "r²SCAN transmission in our DFT code, in which at least one calculation stopped for want of memory: 663 s on 32 vCPUs (AMD EPYC).", "r²SCAN transmission in our DFT code, 4 runs (45 to 361 atoms): 87 to 1,722 s each on one H200.", "PBEsol transmission in our DFT code, in which at least one calculation stopped for want of memory (361 atoms): 560 s on 32 vCPUs (AMD EPYC).", "PBEsol transmission in our DFT code, 4 runs (45 to 361 atoms): 104 to 1,413 s each on one H200.", "LAK transmission in our DFT code, in which at least one calculation stopped for want of memory: 551 s on 32 vCPUs (AMD EPYC).", "LAK transmission in our DFT code, 4 runs (45 to 361 atoms): 103 to 2,049 s each on one H200.", "r²SCAN relaxation of a bicrystal and its third vector, in our DFT code, 4 runs (44 to 67 atoms): 23 to 139 s each on 16 vCPUs (AMD EPYC)."]}